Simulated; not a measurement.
{"formula": "Ag5SbS4", "space_group": "Cmc2_1", "property": "surface energy and band edges", "of": {"face": "(1 1 1)", "terminations": ["half a plane of Ag, with AgS at 0.60 Å beneath it as cut", "half a plane of Ag, with S at 0.15 Å beneath it as cut"]}, "method": {"name": "r²SCAN on a slab", "program": "dft"}, "notes": ["The cut leaves half of one plane on each side, and a face that ends in a whole plane can have very different values.", "The cut breaks 11.2 Ag–S (2.53 to 3.00 Å) bonds per nm², besides 6.8 Ag–Ag (2.87 to 3.21 Å) and 3.7 Ag–S (3.10 to 3.39 Å) contacts, for the two new faces together.", "The slab's two sides differ, so its energy and stress are their means, and any pair of numbers is in the order of the terminations.", "The slab is bare and stoichiometric. A learned potential (PET-OMat) chose its cut.", "The values leave out spin–orbit coupling.", "The remaining notes are on the crystal's structure and ground state.", "r²SCAN puts Cu's and Ag's filled d levels too high, so such a compound's gap is typically 0.6 to 1.1 eV too narrow, and can close."], "caution": "Some of these results are doubtful; see the notes after them.", "values": {"mean_surface_energy_J_per_m2": null, "ionisation_energy_eV": null, "electron_affinity_eV": null}, "structure": {"cell": {"a": 7.79, "b": 12.387, "c": 8.811}, "sites": [["Ag", "4a", 0, 0.1426, 0], ["Ag", "8b", 0.1927, 0.0592, 0.3485], ["Ag", "8b", 0.1845, 0.3776, 0.161], ["Sb", "4a", 0, 0.3267, 0.5645], ["S", "4a", 0, 0.0254, 0.6522], ["S", "4a", 0, 0.4843, 0.9713], ["S", "8b", 0.2318, 0.2659, 0.3974]], "relaxed_in": "r²SCAN", "starting_structure": "a measured one from the Crystallography Open Database", "slab": {"atoms": 120, "thickness_A": 15.8, "surface_cell": {"a": 11.45, "b": 14.63, "gamma": 106.1}}}, "ground_state": {"method": "r²SCAN", "program": "dft", "energy_above_hull_meV_per_atom": 8, "magnetic_order": "none"}, "notes_on_the_results": {"notes": ["As cut, the slab has an electric field inside, from a polar cut or from charge that passes between its sides, and it wasn't relaxed. Another termination of this face needn't have one. Such a field tilts a slab's levels, and makes its energy depend on its thickness. So its figures are unreliable, and none is given as a value."], "on_the_method": {"known_error": "None applies, since it gives no value."}}, "run_times": {"this_property": ["The learned potential PET-OMat, first guess at the structure, which DFT may not use (20 atoms): 7 s on 4 vCPUs (Intel Xeon).", "The learned potential PET-OMat, screening and relaxations of candidate slabs, 4 runs (at most 128 atoms): from 2.4 min (1 face) to 12 min (15 faces) on 16 vCPUs (AMD EPYC), summing to 21 min.", "r²SCAN relaxation in a fixed cell, 6 runs (cell with vacuum): from 38 s (40 atoms, 6 k-points, 6 steps) to 1.7 min (60 atoms, 6 k-points, 8 steps) on 16 vCPUs (AMD EPYC), summing to 6.1 min.", "r²SCAN single point, 13 runs: from 18 s (40 atoms, 9 k-points, cell with vacuum) to 6.8 min (120 atoms, 20 k-points, cell with vacuum) on 16 vCPUs (AMD EPYC), summing to 20 min.", "r²SCAN single point, 7 runs: from 18 s (20 atoms, 3×3×3 k-mesh) to 47 s (40 atoms, 4 k-points, cell with vacuum) on 4 vCPUs (AMD EPYC), summing to 4.1 min.", "r²SCAN single point with band energies, 3 runs (cell with vacuum): from 94 s (60 atoms, 6 k-points, bands at 17 k-points) to 3.6 min (100 atoms, 6 k-points, bands at 14 k-points) on 16 vCPUs (AMD EPYC), summing to 6.9 min.", "r²SCAN single point with band energies, 2 runs (20 atoms, bands at 1 k-point): 19 s (3×3×3 k-mesh) and 24 s (45 k-points) on 4 vCPUs (AMD EPYC).", "HSE06 single point with band energies (20 atoms, 45 k-points, bands at 1 k-point): 64 s on 16 vCPUs (AMD EPYC).", "HSE06 single point, 2 runs (cell with vacuum): 86 s (40 atoms, 4 k-points) and 1.8 min (60 atoms, 2 k-points) on 16 vCPUs (AMD EPYC).", "Together these used 16 vCPU-hours.", "These runs were for 6 cuts of its faces together."]}}